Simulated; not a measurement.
{"formula": "BaMg2RuGa", "space_group": "P4/mmm", "property": "optical response and colour of a metal", "method": {"name": "r²SCAN", "program": "dft", "known_error": "In our tests on 21 metals, its reflectance near 633 nm missed the measured one by 4 percentage points in the median, but by 19 to 28 in copper, TiN and AuAl₂, and in an earlier test by 38 in VN."}, "notes": ["The spectrum is that of independent particles, without local fields or spin–orbit coupling. The free electrons' damping isn't calculated, but taken as 0.1 eV. The transitions between bands are smeared by 0.1 eV, and their lifetimes, which would smooth peaks and dips, are left out.", "A reflectance is a flat surface's at normal incidence, and the colour is that of its mirror reflection in daylight. They and ε are means over polarisations. The film is free-standing and has that mean ε, and the sunlight is AM1.5G. The sphere is far smaller than the wavelength, and a value for a range is a mean over photon energy. The dip is the lowest clear local minimum from 390 to 750 nm, and its place is only rough.", "The lowest plasmon is taken as the first energy at which ε₁ rises through zero with an ε₂ under 2, or under 5 if that zero is sharp. The strongest peak of energy loss can lie far higher. Over 8 eV ε₁ often grazes zero, so the plasmon can be many eV wide, and another zero could have counted. Its energy hasn't been tested against measurement."], "values": {"unscreened_plasma_energy_of_free_electrons_eV": 3.62, "least_unscreened_plasma_energy_over_polarisations_eV": 3.27, "polarisation_of_plasmon_and_onset": "along c", "lowest_plasmon_eV": 11.2, "interband_onset_eV": null, "reflectance_percent": {"450 nm": 37, "550 nm": 35, "633 nm": 31, "650 nm": 30}, "permittivity_at_633_nm": {"ε1": 5.7, "ε2": 6.9}, "dip_in_reflectance": {"wavelength_nm": 650, "reflectance_percent": 30}, "interband_ε2": {"0.5 eV": 11, "0.75 eV": 11, "1 eV": 7.7, "1.25 eV": 6.2, "1.5 eV": 8.1, "2 eV": 6.8, "3 eV": 9.9, "5 eV": 6.4}, "colour_CIELAB": {"L*": 65, "a*": -4, "b*": -3, "C*": 5}, "sunlight_absorbed_by_an_opaque_piece_percent": 60, "daylight_through_a_10_nm_film_percent": 43, "width_of_hyperbolic_range_eV": 0.0, "absorption_of_a_small_sphere_in_water_um2_per_um3": {"400 to 700 nm": 15, "700 to 1350 nm": 12}, "mean_interband_ε2_from_800_to_2500_nm": 8.6}, "structure": {"cell": {"a": 5.081, "c": 4.902}, "sites": [["Ba", "1a", 0, 0, 0], ["Mg", "2e", 0, 0.5, 0.5], ["Ru", "1d", 0.5, 0.5, 0.5], ["Ga", "1c", 0.5, 0.5, 0]], "relaxed_in": "r²SCAN", "starting_structure": "a calculated one from the Alexandria database"}, "ground_state": {"method": "r²SCAN", "program": "dft", "energy_above_hull_meV_per_atom": 53, "magnetic_order": "none"}, "notes_on_the_results": {"notes": ["The free electrons' plasma energy is 3.62 eV (3.3 across c and 4.2 along c). The plasmon is given for light polarised along c, where the crystal conducts best. That polarisation's ε₁ first rises through zero at 1.13 eV, but with an ε₂ of 5.6 that is too damped to count as a plasmon. The lowest zero that is sharp, or has little loss, is the plasmon at 11.20 eV.", "Up to 8 eV, the mean ε₂ of the transitions between bands has a local peak of 11 at 3.2 eV. For light polarised along c, the ε₂ of the transitions between bands is already over 1 at 0.3 eV, the lowest energy that is looked at, so no onset is given. A clear window, in which it stays under 1 just above the plasmon, is looked for only where the plasmon lies under 5 eV.", "At 633 nm, depending on the polarisation, it reflects 29% across c and 33% along c, a contrast of 4 points.", "Between 0.5 and 5 eV, a small sphere of it in water absorbs with its most prominent peak at 1.08 eV, where its cross-section for each volume is 16 μm² per μm³ and ε is −2.4 + 5.6i for the polarisation that absorbs most. By 5 eV that cross-section has risen further, to 71. The sphere's plasmon needs ε₁ near −3.5 and a small ε₂.", "From 3.42 eV to 4.22 eV, ε₁ is negative for one polarisation and positive for another, and that is the widest of several such stretches. But to count as hyperbolic it has to be larger in size than ε₂ in both, and no such range is 0.05 eV wide. Within that stretch it comes nearest at 3.64 eV, where ε is 2.9 + 7.9i across c and −2.7 + 13i along c."]}, "run_times": {"this_property": ["r²SCAN single point with independent-particle optics (5 atoms, 432 k-points, 77 bands, k·p interpolation between the k-points): 48 s on 4 vCPUs (AMD EPYC)."]}}